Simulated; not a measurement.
{"formula": "Sr4PbPt4O11", "space_group": "P-1", "property": "spin–orbit splittings at the band edges", "method": {"name": "r²SCAN with spin–orbit coupling", "program": "dft", "known_error": "In our tests on 11 semiconductors with no atom heavier than tellurium, r²SCAN's split-off energies were typically 5% under the measured ones (in Carrier and Wei, arXiv:cond-mat/0403409), while its gaps are usually too narrow, and its spin splittings have had only one test against measurement (Sakano et al., arXiv:1205.3005)."}, "notes": ["The bands, and so the gap, were made self-consistent with spin–orbit coupling, with no atom moved.", "The crystal has an inversion, which with time reversal keeps every level twofold, so no band's spins are split."], "caution": "The crystal's structure or ground state is in some doubt; see the notes after the results.", "structure": {"cell": {"a": 5.691, "b": 9.992, "c": 10.098, "alpha": 89.53, "beta": 89.72, "gamma": 89.87}, "sites": [["Sr", "2i", 0.2494, 0.0338, 0.1268], ["Sr", "2i", 0.2504, 0.3753, 0.0473], ["Sr", "2i", 0.2512, 0.1151, 0.4835], ["Sr", "2i", 0.2511, 0.4659, 0.3944], ["Pb", "2i", 0.2161, 0.7548, 0.7285], ["Pt", "2i", 0.2486, 0.7932, 0.3539], ["Pt", "2i", 0.2499, 0.7022, 0.1071], ["Pt", "2i", 0.251, 0.128, 0.8163], ["Pt", "2i", 0.2505, 0.3766, 0.7228], ["O", "2i", 0, 0.9312, 0.3098], ["O", "2i", 0.001, 0.167, 0.9551], ["O", "2i", 0.0055, 0.5614, 0.1495], ["O", "2i", 0.0122, 0.3298, 0.5854], ["O", "2i", 0.1748, 0.2478, 0.2649], ["O", "2i", 0.2465, 0.8668, 0.5356], ["O", "2i", 0.2513, 0.5548, 0.6338], ["O", "2i", 0.488, 0.3281, 0.584], ["O", "2i", 0.4917, 0.5602, 0.1523], ["O", "2i", 0.4952, 0.9325, 0.31], ["O", "2i", 0.4971, 0.168, 0.9556]], "relaxed_in": "r²SCAN", "starting_structure": "a calculated one from the Materials Project"}, "values": {"r²SCAN_gap_without_the_coupling_eV": 0.76, "r²SCAN_gap_with_the_coupling_eV": 0.68, "valence_top_at": "Γ", "conduction_bottom_at": "Γ", "valence_spin_splitting_meV": 0, "valence_spin_splitting_coefficient_α_eV_Å": 0, "conduction_spin_splitting_meV": 0, "conduction_spin_splitting_coefficient_α_eV_Å": 0}, "ground_state": {"method": "r²SCAN", "program": "dft", "energy_above_hull_meV_per_atom": 0, "magnetic_order": "none"}, "notes_on_the_results": {"notes": ["Without the coupling, neither edge is a threefold level that lies clear of the other bands, so no split-off energy is given.", "The remaining notes are on the crystal's structure and ground state.", "The ground state's band edges weren't searched for again with spin–orbit coupling, so its gap with that may be too wide.", "In our tests on compounds of Rh, Ir, Pd, Pt or Au with oxygen or a halogen, so narrow a gap in r²SCAN was typically 45 to 65% narrower than HSE06's, which may itself be too wide."]}, "run_times": {"this_property": ["r²SCAN+SOC single point with band energies (40 atoms, 24 k-points, with a search for the band edges over many further k-points): 53 s on 16 vCPUs (AMD EPYC)."]}}